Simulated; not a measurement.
{"formula": "Te", "space_group": "P3_121", "property": "a dopant's or impurity's charge states, levels and formation energy", "of": {"defect": "interstitial Si"}, "series": ["Guests between the atoms in Te (P3_121)", "Si between the atoms in different crystals"], "results": {"r²SCAN+rVV10": {"method": {"name": "r²SCAN+rVV10 supercell at one k-point, searched from several starting structures in PBEsol, corrected for its size, and set against HSE06's band edges, with the energies of the states that are stable or nearly so from a larger supercell of 117 atoms at four k-points", "program": "VASP 6.6.1 for the supercells and the alignment of the band edges, and our DFT code for the host's permittivities, gap in HSE06 and competing phases, with our own scripts for the search, the relaxations and the size correction", "known_error": "As it's run here, against 10 measured levels of interstitials (all in Si or Ge), this method was 0.08 eV off on average, or 7% of the gap (18% at worst), where guessing mid-gap is 27% off. Any that it didn't find in the gap (2) count as at its edge. That passed our mark. For impurities of all sorts it missed our pass mark in Ge, since it lacked over a fifth of the levels and it often mistook the change from one guest to another: 29 levels were 24% of the gap off on average, and mostly too high. The tests of the method as it's run here weren't blind: the calculation, and our rules for which values count, were refined after results on those cases had been seen, though nothing was fitted to them. Formation energies were checked only for 8 interstitial 3d metals in Si, and were 0.43 eV (16%) from measured ones on average, and mostly too low.", "formation_energies": "They are VASP's, all shifted by under 0.01 eV, which is our DFT code's difference from it on single points at a charge of 0, each with its own elements. That is because VASP's PAW files here are lighter."}, "values": {"host_band_gap_in_HSE06_eV": 0.61, "stable_charges": [2, 1, 0], "further_charges_may_be_stable": true, "transition_levels": [{"charges": "+2/+1", "above_valence_band_eV": 0.24, "below_conduction_band_eV": 0.37}, {"charges": "+1/0", "above_valence_band_eV": 0.28}], "formation_energy_with_fermi_level_at_valence_band_top_eV": {"+2": 1.63, "+1": 1.87, "0": 2.15, "-1": 2.99, "-2": 3.38}, "formation_energy_with_fermi_level_in_mid_gap_eV": 2.15, "growth_for_these_energies": {"favours_the_defect": "most", "chemical_potentials_from_elements_at_0_K_eV": {"Si": -0.24}, "in_equilibrium_with": ["solid SiTe₂ (structure by analogy)"]}, "unpaired_electrons": {"+2": 0, "+1": 1, "0": 0}}, "bader_charges": {"method": "Bader's partition of r²SCAN+rVV10's density in our DFT code, on VASP's structures and spins, in units of e. They are usually much smaller than formal charges.", "by_the_cell's_charge": {"+4": {"guest": 0.75, "nearest_neighbours": [{"element": "Te", "count": 4, "mean_charge": -0.1, "in_the_perfect_crystal": 0.0}]}, "+2": {"guest": 0.58, "nearest_neighbours": [{"element": "Te", "count": 4, "mean_charge": -0.11, "in_the_perfect_crystal": 0.0}]}, "+1": {"guest": 0.76, "nearest_neighbours": [{"element": "Te", "count": 4, "mean_charge": -0.18, "in_the_perfect_crystal": -0.01}]}, "0": {"guest": 0.65, "nearest_neighbours": [{"element": "Te", "count": 4, "mean_charge": -0.18, "in_the_perfect_crystal": 0.0}]}}}, "second_code": {"method": "Our DFT code repeated the stable states in r²SCAN+rVV10 as single points on VASP's structures and spins, with its own PAW files and its own energies of the elements. It then searched each for a lower electronic state, with the spin free and the atoms held. The structures, the band edges, any change in a larger supercell and any hydrogen-like estimate are taken from the first calculation, so those aren't checked.", "levels_above_valence_band": {"(+2/+1)": {"VASP_eV": 0.24, "dft_eV": 0.24, "difference_as_percent_of_the_gap": 0.0}, "(+1/0)": {"VASP_eV": 0.28, "dft_eV": 0.29, "difference_as_percent_of_the_gap": 2.1}}, "formation_energy_from_the_elements_in_mid_gap": {"VASP_eV": 1.91, "dft_eV": 1.91, "difference_as_percent": -0.1}, "search_by_charge": {"+4": "It found no state more than 0.05 eV lower.", "+2": "It found no state more than 0.05 eV lower.", "+1": "It found no state more than 0.05 eV lower.", "0": "It found no state more than 0.05 eV lower."}}}, "HSE06": {"method": {"name": "HSE06 supercell at one k-point, with the atoms relaxed from where r²SCAN+rVV10 left them after a search in PBEsol, and corrected for its size, with r²SCAN+rVV10's changes of energy in a larger supercell of 117 atoms at four k-points", "program": "Our DFT code, after the semilocal runs in VASP 6.6.1, with our own scripts for the search, the relaxations and the size correction", "known_error": "As it's run here, against 9 measured levels of interstitials (all in Si or Ge), this method was 0.13 eV off on average, or 12% of the gap (28% at worst), where guessing mid-gap is 26% off. Any that it didn't find in the gap (2) count as at its edge. That missed our pass mark, since it lacked over a fifth of the levels. It gave no value for 1 more. For impurities of all sorts it missed our pass mark in Ge, since it lacked over a fifth of the levels and it often mistook the change from one guest to another: 30 levels were 24% of the gap off on average, and mostly too high. The tests of the method as it's run here weren't blind: the calculation, and our rules for which values count, were refined after results on those cases had been seen, though nothing was fitted to them."}, "values": {"host_band_gap_eV": 0.61, "stable_charges": null, "transition_levels": [{"charges": "+4/+2", "above_valence_band_eV": null, "below_conduction_band_eV": null}, {"charges": "+2/+1", "above_valence_band_eV": 0.15, "below_conduction_band_eV": 0.47}, {"charges": "+1/0", "above_valence_band_eV": 0.23}]}}, "DD-RSH-CAM": {"method": {"name": "DD-RSH-CAM supercell at one k-point, with the atoms relaxed from where r²SCAN+rVV10 left them after a search in PBEsol, and corrected for its size, with r²SCAN+rVV10's changes of energy in a larger supercell of 117 atoms at four k-points", "program": "Our DFT code, after the semilocal runs in VASP 6.6.1, with our own scripts for the search, the relaxations and the size correction", "known_error": "As it's run here, against 9 measured levels of interstitials (all in Si or Ge), this method was 0.23 eV off on average, or 20% of the gap (54% at worst), and mostly too high, where guessing mid-gap is 26% off. Any that it didn't find in the gap (2) count as at its edge. That missed our pass mark, since it lacked over a fifth of the levels. It gave no value for 1 more. For impurities of all sorts it missed our pass mark in Ge, since it lacked over a fifth of the levels and it often mistook the change from one guest to another: 30 levels were 23% of the gap off on average, and mostly too high. The tests of the method as it's run here weren't blind: the calculation, and our rules for which values count, were refined after results on those cases had been seen, though nothing was fitted to them."}, "values": {"host_band_gap_eV": 0.41, "stable_charges": [2, 0], "further_charges_may_be_stable": true, "transition_levels": [{"charges": "+2/0", "above_valence_band_eV": 0.13, "below_conduction_band_eV": 0.28}]}}}, "formation_energy_from_the_elements_in_mid_gap": {"about": "The guest comes from its element at 0 K, and any atom that it replaces returns to its own, so no compound limits their chemical potentials. The Fermi level is in the middle of HSE06's gap, and each method has its own lowest charge there. The elements have r²SCAN's structures and magnetic orders in each method, but for weak moments and moves worth under 0.05 eV, and any change that r²SCAN found in a larger supercell is added in each. Unless it's noted otherwise, the r²SCAN and rev-vdW-DF2 values are VASP's, shifted by our DFT code's difference from it on single points in r²SCAN. The HSE06 value comes from the same code and supercells as its levels, with no dispersion forces. The rev-vdW-DF2 value comes from single points in VASP on r²SCAN's structures and spins, at each charge within 0.5 eV of the lowest in r²SCAN. HSE06's and rev-vdW-DF2's formation energies haven't been checked against measurements. The charge in mid-gap is 0 in r²SCAN+rVV10, +2 in rev-vdW-DF2.", "r²SCAN+rVV10": {"program": "VASP, shifted towards our DFT code", "charge": 0, "energy_eV": 1.91}, "HSE06": {"no_value": "It isn't settled in this method."}, "rev-vdW-DF2": {"program": "VASP, shifted towards our DFT code", "charge": 2, "energy_eV": 1.66}, "agreement": {"on_the_sign": "they agree", "spread_eV": 0.25, "spread_as_percent_of_the_mean_size": 14}}, "explaining_quantities": {"about": "These are for the first supercell, and the charges that came out stable, except those whose energy is only an estimate. Each functional relaxes from the last one's structure, and stops once it's predicted to gain under 8 meV more (16 in r²SCAN, after its first step), so distances may be a few hundredths of an Å off its own minimum, or still the last one's. One k-point can split bonds that should be equal, by as much as 6% for a soft centre in a narrow gap, and so a splitting of that size doesn't show a real distortion. A guest's move off its site may be false too. Orbitals are Kohn–Sham ones at the supercell's one k-point, which misses the band edges, and count from that functional's own valence-band top with no correction for the cell's charge, so they aren't transition levels. The nearest atoms needn't all be bonded.", "host_band_edges_on_r²SCAN+rVV10's_structure_with_the_mean_potentials_aligned": {"r²SCAN+rVV10": {"valence_band_top_eV": 0.0, "conduction_band_bottom_eV": 0.29}, "HSE06": {"valence_band_top_eV": -0.22, "conduction_band_bottom_eV": 0.39}}, "host_static_permittivity_in_r²SCAN_principal_values": [36.9, 36.9, 52.2], "r²SCAN+rVV10": {"moments_and_shares": "within VASP's atomic spheres", "by_charge": {"+4": {"is_settled": false, "nearest_atoms_Å": {"Te": [2.51, 2.56, 2.58, 2.61]}, "largest_move_of_a_host_atom_Å": 0.61, "the_cell's_moment_μB": 0, "highest_filled_orbital": {"eV": -0.3, "percent_on_the_guest": 0}, "lowest_empty_orbital": {"eV": 0.33, "percent_on_the_guest": 5}}, "+2": {"nearest_atoms_Å": {"Te": [2.53, 2.64, 2.65, 2.71]}, "largest_move_of_a_host_atom_Å": 0.8, "the_cell's_moment_μB": 0, "highest_filled_orbital": {"eV": -0.28, "percent_on_the_guest": 5}, "lowest_empty_orbital": {"eV": 0.47, "percent_on_the_guest": 3}}, "+1": {"nearest_atoms_Å": {"Te": [2.45, 2.52, 2.6, 2.61]}, "largest_move_of_a_host_atom_Å": 1.2, "the_cell's_moment_μB": 1, "moment_on_the_guest_μB": 0.02, "highest_filled_orbital": {"eV": 0.04, "percent_on_the_guest": 2}, "lowest_empty_orbital": {"eV": 0.24, "percent_on_the_guest": 3}}, "0": {"nearest_atoms_Å": {"Te": [2.48, 2.54, 2.63, 2.68]}, "largest_move_of_a_host_atom_Å": 1.28, "the_cell's_moment_μB": 0, "highest_filled_orbital": {"eV": -0.19, "percent_on_the_guest": 2}, "lowest_empty_orbital": {"eV": 0.48, "percent_on_the_guest": 2}}}}, "HSE06": {"moments_and_shares": "Hirshfeld's and Voronoi's, in our DFT code", "by_charge": {"+4": {"is_settled": false, "nearest_atoms_Å": {"Te": [2.49, 2.56, 2.56, 2.59]}, "largest_move_of_a_host_atom_Å": 0.66, "the_cell's_moment_μB": 0, "highest_filled_orbital": {"eV": -0.29, "percent_on_the_guest": 0}, "lowest_empty_orbital": {"eV": 0.72, "percent_on_the_guest": 4}}, "+2": {"is_settled": false, "nearest_atoms_Å": {"Te": [2.53, 2.64, 2.66, 2.73]}, "largest_move_of_a_host_atom_Å": 0.8, "the_cell's_moment_μB": 0, "highest_filled_orbital": {"eV": -0.28, "percent_on_the_guest": 6}, "lowest_empty_orbital": {"eV": 0.83, "percent_on_the_guest": 5}}, "+1": {"is_settled": false, "nearest_atoms_Å": {"Te": [2.45, 2.51, 2.57, 2.6]}, "largest_move_of_a_host_atom_Å": 1.21, "the_cell's_moment_μB": 1, "moment_on_the_guest_μB": 0.04, "highest_filled_orbital": {"eV": 0.09, "percent_on_the_guest": 3}, "lowest_empty_orbital": {"eV": 0.58, "percent_on_the_guest": 5}}, "0": {"is_settled": false, "nearest_atoms_Å": {"Te": [2.49, 2.54, 2.6, 2.64]}, "largest_move_of_a_host_atom_Å": 1.36, "the_cell's_moment_μB": 0, "highest_filled_orbital": {"eV": -0.16, "percent_on_the_guest": 3}, "lowest_empty_orbital": {"eV": 0.95, "percent_on_the_guest": 3}}}}, "DD-RSH-CAM": {"moments_and_shares": "Hirshfeld's and Voronoi's, in our DFT code", "by_charge": {"+2": {"nearest_atoms_Å": {"Te": [2.54, 2.64, 2.66, 2.72]}, "largest_move_of_a_host_atom_Å": 0.82, "the_cell's_moment_μB": 0, "highest_filled_orbital": {"eV": -0.3, "percent_on_the_guest": 5}, "lowest_empty_orbital": {"eV": 0.63, "percent_on_the_guest": 4}}, "0": {"nearest_atoms_Å": {"Te": [2.5, 2.55, 2.62, 2.67]}, "largest_move_of_a_host_atom_Å": 1.33, "the_cell's_moment_μB": 0, "highest_filled_orbital": {"eV": -0.19, "percent_on_the_guest": 3}, "lowest_empty_orbital": {"eV": 0.67, "percent_on_the_guest": 3}}}}}, "structure": {"host": {"relaxed_in": "r²SCAN+rVV10", "relaxed_by": "our DFT code", "cell": {"a": 4.472, "c": 5.946}, "sites": [["Te", "3a", 0.2642, 0, "1/3"]], "starting_structure": "a measured one from the Crystallography Open Database"}, "defect_in_r²SCAN+rVV10": {"supercell_vectors_Å": [[-13.417, 0.0, 0.0], [-6.708, -11.619, 0.0], [-6.708, 3.873, 11.891]], "the_16_nearest_atoms_from_the_guest_by_charge_Å": {"+4, not settled": [["Te", 2.07, 1.41, -0.13], ["Te", -0.63, -1.24, -2.15], ["Te", -2.33, 1.09, 0.17], ["Te", 0.92, -1.64, 1.81], ["Te", -0.77, 2.3, 2.28], ["Te", -0.83, -3.39, -0.07], ["Te", -0.7, -0.68, 4.03], ["Te", -3.27, -1.93, 2.0], ["Te", 1.78, 3.47, -2.22], ["Te", -0.86, 2.11, -3.99], ["Te", 4.09, -0.9, -1.94], ["Te", -2.58, 3.25, -2.13], ["Te", 1.51, -1.99, -4.02], ["Te", -0.46, 4.92, -0.02], ["Te", 3.76, 2.29, 2.3], ["Te", 4.04, -2.96, 0.08]], "+2": [["Te", 2.21, -1.05, 0.62], ["Te", -0.75, 1.08, 2.28], ["Te", 0.83, 2.02, -1.51], ["Te", -1.46, -1.72, -1.51], ["Te", -3.36, -0.82, 0.43], ["Te", -0.9, 3.35, 0.42], ["Te", -0.99, 0.92, -3.66], ["Te", 1.46, -3.18, 2.59], ["Te", -3.55, 2.05, -1.52], ["Te", 3.6, -2.08, -1.78], ["Te", 3.85, 1.07, 2.53], ["Te", -0.77, -4.69, 0.43], ["Te", 1.5, -2.97, -3.47], ["Te", 3.75, 3.1, 0.44], ["Te", -1.32, -1.84, 4.35], ["Te", -3.15, -2.96, 2.42]], "+1": [["Te", -0.35, -0.4, -2.39], ["Te", 0.01, -2.36, 0.89], ["Te", 2.14, 1.23, 0.82], ["Te", -2.11, 1.36, 0.73], ["Te", 1.83, -1.41, 2.91], ["Te", -0.38, 2.47, 2.87], ["Te", 2.17, 3.36, -1.25], ["Te", -2.76, -1.59, 2.73], ["Te", 2.07, -1.67, -3.39], ["Te", -0.48, 2.77, -3.35], ["Te", -2.25, 3.65, -1.41], ["Te", 4.45, -0.48, -1.22], ["Te", -0.19, -0.44, 4.63], ["Te", -4.59, -0.57, -1.24], ["Te", -3.07, -1.74, -3.29], ["Te", 2.19, -4.29, -1.26]], "0": [["Te", -0.2, 2.24, 1.04], ["Te", -2.05, -0.28, -1.47], ["Te", 2.24, 0.13, -1.37], ["Te", 0.18, -1.61, 2.13], ["Te", 1.99, -2.98, 0.43], ["Te", -2.6, -2.87, 0.48], ["Te", 0.13, -1.8, -3.53], ["Te", 0.11, -3.96, -1.52], ["Te", 0.1, 4.09, -1.5], ["Te", -2.52, 2.38, 2.65], ["Te", 2.73, 2.23, 2.66], ["Te", -2.04, 2.0, -3.38], ["Te", 4.27, 1.16, 0.68], ["Te", 2.32, 2.33, -3.54], ["Te", -2.12, 0.14, 4.41], ["Te", -4.83, 1.08, 0.49]]}}}, "notes": {"on all the methods": ["Charges from +4 to −2 were calculated, in a supercell of 54 atoms whose images lie 13.4 Å apart. There, at one mean-value k-point, away from Γ, VASP relaxed 121 defect structures with PBEsol, and then, with r²SCAN+rVV10, the best at each charge that the defect held. A relaxation stops, often at its first step in the second functional, once it is predicted to gain under 4 meV more in the first or 8 meV in the second (16 after its first step), and that gain is counted. One that runs out of steps may have up to 50 meV left. The size correction (after Kumagai and Oba) uses a static permittivity of 37 to 52 by axis. Across a direct gap of only 0.37 eV that permittivity may be too large, and so the correction too small. It may also be unconverged. Of the structures in PBEsol, 84 began from random places, at charges of +4, +3, +2, +1, 0, −1 and −2, and 19 of these came to no usable end. Where PBEsol left other forms near the best there, the lowest few were relaxed in r²SCAN+rVV10 too. Last, three in PBEsol began from the best structure of a nearby charge. That stage, with its finds carried to nearby charges, lowered the first supercell's own state by 0.28 eV at +2 and 0.12 eV at +1. Since the first supercell's size can decide between close structures, five more of them, at charges of +2 and −2, were relaxed in r²SCAN+rVV10 in a larger one too. So were two that came of relaxing a winner's structure at a nearby charge in the first supercell, at charges of 0 and −1. For the charge −2 such a structure lies 0.26 eV (42% of HSE06's gap) below the earlier choice there, and 0.25 eV above it in the first supercell. It takes that one's place in both cells. A structure that was replaced didn't go on to the hybrids, in which it could be the lower.", "Only its likeliest places and some random ones were calculated, so a lower one may have been missed.", "A guest that takes a host atom's site, and leaves that atom between the others, can count as this defect too, but the search often misses such forms. The values aren't compared with those of the two as separate defects, which may cost less.", "Only the nearest neighbours are listed, so longer bonds may be left out.", "Every value leaves out spin–orbit coupling, which in r²SCAN+rVV10 narrows the host's gap by 0.18 eV (56%).", "The host was relaxed with its symmetry kept. On a coarser k-mesh that both codes took, VASP's gap with the supercell's PAW files differs from our DFT code's in HSE06 by −0.056 eV (−9.1%), and in DD-RSH-CAM by −0.037 eV (−9.0%). The conduction-band bottom is set by our DFT code's gap, so depths below it from VASP's cells would change by as much against VASP's own.", "DD-RSH-CAM's share of exact exchange comes from the electronic permittivity in r²SCAN, and wasn't made self-consistent. Fitted to the screening in the random-phase approximation on r²SCAN's bands, its inverse range is 1.17 Å⁻¹.", "Spin–orbit coupling closes the host's gap in r²SCAN, or nearly does, and may invert its bands, so that gap's change may understate how far the edges move.", "The search can still miss a lower structure. In 91 settled defects of a random sample, twelve further random starting structures at each charge that they held lowered the least energy at some Fermi level by over 0.1 eV in 11, in r²SCAN's first supercell. The median of those falls was 0.4 eV (17% of the gap), and the largest 1.9 eV. Counting unstable charges too, 27 of 424 states fell by over 0.1 eV. This record's values include no such further random structures.", "At a charge of +2 and +1, the stage with random starts replaced the search's earlier state, for a gain of under 0.5 eV. That earlier state may not have gone on to any larger supercell or hybrid, where it could be the lower. ", "To scale any error here, 0.1 eV is 16% of this crystal's gap in HSE06. The tests and other runs of ours that the methods' notes cite mostly used earlier builds of the programs."], "on r²SCAN+rVV10": ["Aligned by the mean electrostatic potential, HSE06's valence-band top lies 0.22 eV below r²SCAN+rVV10's, and its conduction-band bottom 0.10 eV above r²SCAN+rVV10's, whose gap is 0.29 eV with the supercell's settings. Unless it is said below, a deep level stays put while those edges move, so its depth changes by that edge's shift.", "With r²SCAN+rVV10, VASP also relaxed the states that are stable or nearly so in a larger supercell, of 117 atoms whose images lie 17.2 Å apart, and corrected them likewise. That changed their energies by +0.03 eV at +4, −0.03 eV at +3, +0.12 eV at +2, +0.03 eV at +1, +0.28 eV at 0, +0.42 eV at −1 and +0.11 eV at −2. In that cell they and the perfect crystal were last relaxed with four k-points in place of one, which by itself changed their energies by up to 0.02 eV, except that a state with a trapped or a widely spread carrier kept one, and takes that change from a state without it. The results include those changes, while the structures and the relaxation that follows a capture are the first cell's. Any other charge takes the change of the nearest one that was repeated, or of that one's earlier structure where the larger cell chose another. Counting from the valence-band top, and with the structures that the larger cell chose, the first cell alone gave (+2/0) at 0.18 eV. Not all of that is settled. A still larger cell might move (+1/0) and the formation energy by up to as much again, either way.", "No negative state was found to be stable in the gap (though −2 misses by only 0.01 eV).", "At a charge of +2, it has 4 Te at 2.53 to 2.71 Å, and one Te atom has moved 0.8 Å away from it. At a charge of +1, with one unpaired electron, it has 4 Te at 2.45 to 2.61 Å, and one Te atom has moved 1.2 Å away from it. At a charge of +4, it has 4 Te at 2.51 to 2.61 Å. At a charge of 0, it has 4 Te at 2.48 to 2.68 Å, and one Te atom has moved 1.3 Å away from it.", "At a charge of −2 it or the atoms near it can rearrange, but the best such structure that was found misses being stable by 0.01 eV where it comes nearest: it has 4 Te at 2.42 to 2.63 Å, and one Te atom has moved 1.3 Å away from it.", "From its element at 0 K, whatever else that would form, it costs 0.24 eV less.", "At a charge of +1 the defect can capture an electron from the conduction-band bottom, which frees 0.34 eV. Its luminescence isn't settled, since too much of its relaxation depends on how the final state lies in the supercell. The atoms then rearrange, by 23.6 amu^½ Å in mass-weighted distance. An atom moves by 1.5 Å or more, even to the nearest copy of the final structure. Any error in HSE06's gap passes into these energies. The two charges' structures weren't found in matching places and orientations, and copies that are alike in the crystal can differ in energy in this supercell at its one k-point. So the final state was relaxed again from its copy nearest the initial structure, and ended 0.13 eV higher.", "That near the valence-band top, and at so high a charge, (+2/+1) may not lie in the gap at all, given the error of the correction for the cell's size.", "At a charge of +4, but for the move of the valence-band top to HSE06's, holes are bound hardly more deeply than in the perfect crystal, if at all, and may lie on the host. So that charge isn't counted. Whether a charge more positive than +2 is stable isn't known, since that turns on an energy that this method can't give.", "These numbers aren't settled, and are only for information. With the Fermi level at the valence-band top, the formation energy came out at 1.63 eV at a charge of +4 and 1.84 eV at +3. Counted from the valence-band top, the runs put the level (+4/+2) at 0.00 eV.", "At a charge of −1, where it isn't stable, the last carriers may be the band's own, which only so small a cell holds near the defect. The charge +1 is stable by only 0.02 eV, which is within this method's error, so it may not be stable at all.", "The chemical potentials rest on energies at 0 K in r²SCAN+rVV10, by our DFT code, of the elements, the host and any competing phases, each relaxed within its symmetry and searched for lower magnetic states in small cells. Those phases were picked from lists of known and predicted crystals by earlier calculations and learned potentials' estimates, so one may have been missed. Unmeasured cells that seem to be only the host with a little of the guest weren't counted."], "on HSE06": ["Our DFT code then relaxed the perfect cell and seven of the defect's structures in HSE06, on the same lattice but without dispersion forces. The perfect cell's atoms moved by up to 0.03 Å, which gained 0.22 eV, and the defect's structures were given the same moves beforehand. The valence-band top and the gap of 0.61 eV are HSE06's by our DFT code for the crystal's own cell, whose atoms were relaxed likewise, but on a k-mesh and with its symmetry kept. That hardly changed the gap.", "The study in r²SCAN has these doubts. At a charge of +4, but for the move of the valence-band top to HSE06's, holes are bound hardly more deeply than in the perfect crystal, if at all, and may lie on the host. So that charge isn't counted. Whether a charge more positive than +2 is stable isn't known, since that turns on an energy that this method can't give. The hybrid started only from its structures, so a level beside a charge of +4 isn't settled here either.", "At each structure's end our DFT code searched for a lower electronic state, with the net spin free. The atoms were held in that search, so it can miss a state that is lower only once they have moved. For the states that count it found none more than 0.03 eV lower.", "With r²SCAN+rVV10, VASP also relaxed the states that are stable or nearly so in a larger supercell, of 117 atoms whose images lie 17.2 Å apart, and corrected them likewise. That changed their energies by +0.03 eV at +4, −0.03 eV at +3, +0.12 eV at +2, +0.03 eV at +1, +0.28 eV at 0, +0.42 eV at −1 and +0.11 eV at −2. In that cell they and the perfect crystal were last relaxed with four k-points in place of one, which by itself changed their energies by up to 0.02 eV, except that a state with a trapped or a widely spread carrier kept one, and takes that change from a state without it. HSE06 wasn't run in that cell, and its energies at those charges are given the same changes. A still larger cell might move a level by up to as much again, either way. Any other charge takes the change of the nearest one that was repeated, or of that one's earlier structure where the larger cell chose another.", "As the Fermi level rises through the gap, the defect's charge seems to go from +4 to +2, then +1, then 0. (+4/+2) isn't settled, and came out 0.01 eV above the valence-band top and 0.60 eV below the conduction-band bottom. It takes more than one electron at once, but there the charge +3 lies 0.10 eV higher, so near that a negative U isn't shown. (+2/+1) lies 0.15 eV above the valence-band top and 0.47 eV below the conduction-band bottom. (+1/0) lies 0.23 eV above the valence-band top and 0.38 eV below the conduction-band bottom. No negative state was found to be stable in the gap (though the crossing (0/−2) lies only 0.08 eV inside the conduction band).", "Counting from the valence-band top, the study from r²SCAN+rVV10's energies, in the same gap, has (+4/+2) at 0.00 eV; (+2/+1) at 0.24 eV; (+1/0) at 0.28 eV. Not all of that study's levels are settled.", "At a charge of +2, it has 4 Te at 2.53 to 2.73 Å, and one Te atom has moved 0.8 Å away from it. At a charge of +1, with one unpaired electron and 32% of the atoms' spin on one Te, it has 4 Te at 2.45 to 2.60 Å, and one Te atom has moved 1.2 Å away from it. At a charge of +4, it has 4 Te at 2.49 to 2.59 Å. At a charge of 0, it has 4 Te at 2.49 to 2.64 Å, and one Te atom has moved 1.4 Å away from it.", "At a charge of −2 it can rearrange, but the best such structure that was found misses being stable by 0.15 eV where it comes nearest: it has 4 Te at 2.41 to 2.61 Å, and one Te atom has moved 1.3 Å away from it.", "The defect's own relaxation in HSE06 gained 0.06 eV at +4, 0.04 eV at +3, 0.04 eV at +2, 0.06 eV at +1, 0.09 eV at 0, 0.14 eV at −1 and 0.14 eV at −2.", "At a charge of +1 the defect can capture an electron from the conduction-band bottom, which frees 0.38 eV. Its luminescence isn't settled, since too much of its relaxation depends on how the final state lies in the supercell. The atoms then rearrange, by 25.1 amu^½ Å in mass-weighted distance. An atom moves by 1.5 Å or more, even to the nearest copy of the final structure. Any error in HSE06's gap passes into these energies. The two charges' structures weren't found in matching places and orientations, and copies that are alike in the crystal can differ in energy in this supercell at its one k-point. So the final state was relaxed again from its copy nearest the initial structure, and ended 0.17 eV higher.", "That near the valence-band top, and at so high a charge, (+4/+2) and (+2/+1) may not lie in the gap at all, given the error of the correction for the cell's size.", "The charge +1 is stable by only 0.04 eV, which is within this method's error, so it may not be stable at all."], "on DD-RSH-CAM": ["Our DFT code then relaxed the perfect cell and seven of the defect's structures in DD-RSH-CAM, on the same lattice but without dispersion forces. The perfect cell's atoms moved by up to 0.01 Å, which gained 0.02 eV, and the defect's structures were given the same moves beforehand. The valence-band top and the gap of 0.41 eV are DD-RSH-CAM's by our DFT code for the crystal's own cell, whose atoms were relaxed likewise, but on a k-mesh and with its symmetry kept. That hardly changed the gap. DD-RSH-CAM's share of exact exchange falls from 100% at short range to 3% at long range, which is the inverse of the crystal's electronic permittivity, and is half way between at 0.4 Å.", "The study in r²SCAN has these doubts. At a charge of +4, but for the move of the valence-band top to HSE06's, holes are bound hardly more deeply than in the perfect crystal, if at all, and may lie on the host. So that charge isn't counted. Whether a charge more positive than +2 is stable isn't known, since that turns on an energy that this method can't give. The hybrid started only from its structures, so a level beside a charge of +4 isn't settled here either.", "At each structure's end our DFT code searched for a lower electronic state, with the net spin free. The atoms were held in that search, so it can miss a state that is lower only once they have moved. For the states that count it found none more than 0.03 eV lower.", "With r²SCAN+rVV10, VASP also relaxed the states that are stable or nearly so in a larger supercell, of 117 atoms whose images lie 17.2 Å apart, and corrected them likewise. That changed their energies by +0.03 eV at +4, −0.03 eV at +3, +0.12 eV at +2, +0.03 eV at +1, +0.28 eV at 0, +0.42 eV at −1 and +0.11 eV at −2. In that cell they and the perfect crystal were last relaxed with four k-points in place of one, which by itself changed their energies by up to 0.02 eV, except that a state with a trapped or a widely spread carrier kept one, and takes that change from a state without it. DD-RSH-CAM wasn't run in that cell, and its energies at those charges are given the same changes. A still larger cell might move a level by up to as much again, either way. Any other charge takes the change of the nearest one that was repeated, or of that one's earlier structure where the larger cell chose another.", "As the Fermi level rises through the gap, the defect's charge goes from +2 to 0. (+2/0) lies 0.13 eV above the valence-band top and 0.28 eV below the conduction-band bottom. It takes more than one electron at once, but there the charge +1 lies 0.01 eV higher, so near that a negative U isn't shown. No negative state was found to be stable in the gap (though the crossing (0/−2) lies only 0.09 eV inside the conduction band).", "Counting from the valence-band top, the study from r²SCAN+rVV10's energies, in HSE06's gap of 0.6 eV, has (+4/+2) at 0.00 eV; (+2/+1) at 0.24 eV; (+1/0) at 0.28 eV. That puts (+4/+2) 0.61 eV, (+2/+1) 0.37 eV and (+1/0) 0.34 eV below HSE06's conduction-band bottom. Not all of that study's levels are settled.", "At a charge of +2, it has 4 Te at 2.54 to 2.72 Å, and one Te atom has moved 0.8 Å away from it. At a charge of 0, it has 4 Te at 2.50 to 2.67 Å, and one Te atom has moved 1.3 Å away from it.", "At a charge of −2 it can rearrange, but the best such structure that was found misses being stable by 0.18 eV where it comes nearest: it has 4 Te at 2.44 to 2.64 Å, and one Te atom has moved 1.3 Å away from it.", "The defect's own relaxation in DD-RSH-CAM gained 0.03 eV at +4, 0.02 eV at +3, 0.02 eV at +2, 0.02 eV at +1, 0.03 eV at 0, 0.04 eV at −1 and 0.04 eV at −2.", "That near the valence-band top, and at so high a charge, (+2/0) may not lie in the gap at all, given the error of the correction for the cell's size."]}, "run_times": ["HSE06 single point, with a search for lower states, in our DFT code, 2 runs (54 to 55 atoms): 124 to 252 s each on 8 vCPUs (AMD EPYC).", "HSE06 relaxation, with a search for lower states, in our DFT code, 9 runs (54 to 55 atoms): 160 to 1,170 s each on 8 vCPUs (AMD EPYC, Intel Xeon).", "HSE06 band edges of the host in our DFT code (3 atoms): 9 s on 16 vCPUs (AMD EPYC).", "HSE06 relaxation of the host's own cell in our DFT code (3 atoms): 12 s on 8 vCPUs (AMD EPYC).", "HSE06 band edges of the host in our DFT code (3 atoms): 63 s on 8 vCPUs (Intel Xeon).", "DD-RSH-CAM single point, with a search for lower states, in our DFT code (54 atoms): 243 s on 8 vCPUs (AMD EPYC).", "DD-RSH-CAM relaxation, with a search for lower states, in our DFT code, 8 runs (54 to 55 atoms): 185 to 1,194 s each on 8 vCPUs (AMD EPYC, Intel Xeon).", "DD-RSH-CAM band edges of the host in our DFT code (3 atoms): 8 s on 16 vCPUs (AMD EPYC).", "DD-RSH-CAM relaxation of the host's own cell in our DFT code (3 atoms): 31 s on 8 vCPUs (Intel Xeon).", "DD-RSH-CAM band edges of the host in our DFT code (3 atoms): 37 s on 8 vCPUs (AMD EPYC).", "HSE06 single point of a reference in our DFT code (2 atoms): 7 s on 8 vCPUs (AMD EPYC).", "r²SCAN+rVV10 single point, with a search for lower states, in our DFT code, 5 runs (54 to 55 atoms): 67 to 156 s each on 8 vCPUs (AMD EPYC, Intel Xeon).", "r²SCAN+rVV10 single point of a reference in our DFT code (2 atoms): 13 s on 8 vCPUs (Intel Xeon)."]}